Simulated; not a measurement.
{"formula": "Na2UTi2Te6", "space_group": "C2/m", "property": "electric field gradients and quadrupole couplings", "method": {"name": "r²SCAN+rVV10", "program": "dft", "known_error": "In our tests on 74 crystals, none a known magnet or with a U, 83 quadrupole couplings lay typically 10% from the measured ones, but small ones can be far off, and in four salts with nearly degenerate d orbitals Fe's Mössbauer splittings were mostly 1.6 to 3 times too large."}, "notes": ["The gradients are for atoms at rest. Vzz is the tensor's principal value of largest size. A coupling is the size of eQVzz/h, for the isotope's tabulated quadrupole moment Q (Stone, IAEA, INDC(NDS)-0833, 2021). A site's number counts its element's sites in the structure's order.", "Spin–orbit coupling is left out, which can move the gradients at and beside U and Te. In our tests it moved some heavy elements' by next to nothing, and Bi's in Bi₂Se₃ by over half.", "The gradients are those of the magnetic state, whose order, uneven filling of the orbitals or slight distortion can give a site a gradient or an asymmetry that the structure's symmetry forbids. Where it makes a site's atoms differ, the largest is given. An NQR line leaves out the hyperfine field of that order, which would split it.", "The remaining notes are on the crystal's structure and ground state.", "A partly filled 5f shell has several states in r²SCAN, and a calculation can end in one that is up to 0.1 eV per atom above the lowest, with another gap and another ranking of the magnetic orders. In our tests, r²SCAN's volumes for metals with moments on uranium ran from 4% too small to 7% too large.", "DFT can miss strong correlation in the 5f bands of uranium, so the real states at the Fermi level may be quite different.", "r²SCAN+rVV10 can give a metal moments that are too large, or that the real one lacks, and can choose the wrong order."], "caution": "Some of these results are doubtful; see the notes after them.", "values": {"sites": {"Na": {"Vzz_1e21_V_per_m2": -0.16, "asymmetry": 0.56, "Vzz_axis": "at 37° to its shortest bond (to Te)", "isotope": "23Na", "quadrupole_coupling_size_MHz": 0.415, "highest_NQR_line_MHz": 0.218}, "U": {"Vzz_1e21_V_per_m2": null}, "Ti": {"Vzz_1e21_V_per_m2": 2.01, "asymmetry": 0.19, "isotope": "49Ti", "quadrupole_coupling_size_MHz": 12.0, "highest_NQR_line_MHz": 2.57}, "Te1": {"Vzz_1e21_V_per_m2": -9.18, "asymmetry": 0.29}, "Te2": {"Vzz_1e21_V_per_m2": -8.53, "asymmetry": 0.52}}}, "structure": {"cell": {"a": 7.102, "b": 12.462, "c": 7.829, "beta": 107.24}, "sites": [["Na", "4g", 0, 0.1549, 0], ["U", "2c", 0, 0, 0.5], ["Ti", "4h", 0, 0.3288, 0.5], ["Te", "4i", 0.2894, 0, 0.2801], ["Te", "8j", 0.2515, 0.1764, 0.7252]], "relaxed_in": "r²SCAN+rVV10", "starting_structure": "a calculated one from the Alexandria database"}, "ground_state": {"method": "r²SCAN+rVV10", "program": "dft", "energy_above_hull_meV_per_atom": 30, "magnetic_order": "ferromagnetic", "kind_of_order_is_decided_in_this_method": false}, "notes_on_the_results": {"notes": ["In 10²¹ V/m², Vzz comes out as −6.11 (asymmetry 0.57) at U. That isn't given as a value, since the f shell may be partly filled, and this calculation can't be relied on for which of its orbitals are filled.", "At Ti, Te1 and Te2, a coarser mesh of k-points may change the gradient by up to a quarter, or by 0.04 × 10²¹ V/m² where it is small.", "The remaining notes are on the crystal's structure and ground state.", "The ground state's moments on uranium are the spins alone, without the orbital moments that spin–orbit coupling brings. The real moments on uranium, and their order, may be quite different, and in many such metals they vanish.", "The magnetic order is undecided, since an order that lay near or below parallel spins in rougher runs has no final run on this structure.", "A distortion to a lower symmetry strains the crystal by up to 0.4% and shifts atoms by up to 0.05 Å, which is averaged out in the structure that is given."]}, "run_times": {"this_property": ["r²SCAN+rVV10 single point with electric field gradients, 2 runs (22 atoms, spin-polarised): 13 min (140 k-points) and 26 min (294 k-points) on 16 vCPUs (Intel Xeon)."]}}